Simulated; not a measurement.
{"formula": "Pb2Ti3O8", "space_group": "C2/m", "property": "point defect", "of": {"defect": "Tl on Pb's site"}, "method": {"name": "HSE06 supercell at one k-point, with the atoms held where r²SCAN+rVV10 left them after a search in PBEsol, and corrected for its size", "program": "VASP 6.6.1, with our DFT code for the band gap and the permittivities, and pydefect 0.10.1 for the correction", "known_error": "Only two deep acceptors' levels were checked, which were 0.06 and 0.13 eV deeper than measured."}, "notes": ["Charges from +1 to −1 were calculated, in a supercell of 65 atoms whose images lie 9.7 Å apart. There, at one mean-value k-point, away from Γ, VASP relaxed nine defect structures with PBEsol, and then, with r²SCAN+rVV10, the best at each charge that the defect held. A relaxation stops, often at its first step in the second functional, once it is predicted to gain under 4 meV more in the first or 8 meV in the second, and that gain is counted. One that runs out of steps may have up to 50 meV left. The size correction (after Kumagai and Oba) uses a static permittivity of 27 to 83 by axis.", "Spin–orbit coupling is left out, and could move a level in the 6p shell of Tl by half an eV or more, though hardly one in its 6s shell.", "Only the nearest neighbours are listed, so longer bonds may be left out.", "In such a compound of Pb and Ti, HSE06's gap may be too wide as well as too narrow, and the levels' depths err with it.", "The remaining notes are on the crystal's structure and ground state.", "The gap in r²SCAN+rVV10 is typically 20 to 30% too narrow, by our tests."], "values": {"host_band_gap_eV": 2.81, "stable_charges": [1, -1], "transition_levels": [{"charges": "+1/-1", "above_valence_band_eV": 0.91, "below_conduction_band_eV": 1.91}]}, "structure": {"cell": {"a": 12.214, "b": 5.999, "c": 5.133, "beta": 109.71}, "sites": [["Pb", "4i", 0.2933, 0, 0.8368], ["Ti", "2a", 0, 0, 0], ["Ti", "4h", 0, 0.2591, 0.5], ["O", "4i", 0.0874, 0, 0.3974], ["O", "4i", 0.4022, 0, 0.5365], ["O", "8j", 0.0905, 0.2273, 0.8908]], "relaxed_in": "r²SCAN+rVV10", "starting_structure": "a calculated one, made by putting other elements into a structure from the Materials Project or the Crystallography Open Database and relaxing it with the learned potential PET-OMat"}, "ground_state": {"method": "r²SCAN+rVV10", "program": "our DFT code", "energy_above_hull_meV_per_atom": 39, "magnetic_order": "none"}, "notes_on_the_results": {"notes": ["VASP then ran HSE06 on four of the defect's structures and on the perfect cell, with the atoms held. Those are the states that were stable in r²SCAN or might become so, and the hybrid hasn't tested any other charge. The valence-band top is the perfect cell's highest level, moved by r²SCAN's step from its k-point to the true top, and the gap of 2.8 eV is HSE06's by our DFT code. These values leave out spin–orbit coupling, which narrows the ground state's gap by 0.06 eV.", "As the Fermi level rises through the gap, the defect's charge goes from +1 to −1. (+1/−1) lies 0.91 eV above the valence-band top and 1.91 eV below the conduction-band bottom. It takes more than one electron at once (negative U), and there the charge 0 lies 0.31 eV higher.", "Counting from the valence-band top, the study from r²SCAN+rVV10's energies, in the same gap, has (+1/−1) at 0.81 eV.", "At a charge of −1, it has 6 O at 2.47 to 2.98 Å, where Pb had 6 O at 2.30 to 2.92 Å. At a charge of +1, it has 6 O at 2.25 to 2.46 Å, where Pb had 4 O at 2.30 to 2.75 Å."]}, "run_times": {"this_property": ["Our DFT code, r²SCAN single point, 2 runs (13 atoms): 8 s (60 k-points) and 14 s (240 k-points) on 4 vCPUs (Intel Xeon 6975P-C).", "Our DFT code, r²SCAN single point with band energies, 3 runs (13 atoms): from 10 s (60 k-points, bands at 10 k-points) to 32 s (60 k-points, bands at 116 k-points) on 4 vCPUs, summing to 56 s.", "Our DFT code, HSE06 single point (13 atoms, 60 k-points): 39 s on 16 vCPUs (AMD EPYC).", "Our DFT code, r²SCAN DFPT Γ-point phonons, permittivity and Born charges with their ground state (13 atoms, 84 k-points, further k-points of its own for the field's response): 1.9 min on 4 vCPUs (Intel Xeon Platinum 8488C).", "pydefect, finite-size charge corrections, 15 runs: 2 to 3 s each on 4 vCPUs (AMD EPYC), summing to 35 s.", "Its runs, timed or not, include those on the perfect crystal, and the semilocal search for the defect's structures."]}}